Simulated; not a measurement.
{"formula": "Ga2SnCl8", "space_group": "C2/m", "property": "relaxed structure and formation energy", "method": {"name": "r²SCAN+rVV10", "program": "dft", "known_error": "On crystals of molecules or chains in our tests, it missed measured formation enthalpies by 0.07 eV per atom and volumes by 3% on average. Its competing phases and elements may have used any of our builds. Put on one zero, their energies agreed within 0.13 meV per atom in nine of ten, but about one magnetic run in fifty ended in another state."}, "notes": ["The values with spin–orbit coupling rest on a further run, with no atom moved. All the others leave it out.", "The hull is built from a list of measured and predicted phases of these elements, in the same method. Most of those were relaxed by a learned potential and then loosely by DFT, which in a few left the potential's cell as it was.", "A label such as Cl1 counts that element's sites, in the structure's order.", "The formation energy is relative to α-Ga, grey Sn and Cl₂ molecules.", "The gap of a halide in r²SCAN+rVV10 is typically 25 to 35% too narrow, by our tests."], "caution": "Some of these results are doubtful; see the notes after them.", "values": {"formation_energy_eV_per_atom": -1.327, "energy_above_hull_meV_per_atom": 26, "cohesive_energy_eV_per_atom": 3.15, "band_gap_eV": 3.71, "gap_is_direct": false, "least_direct_gap_eV": 3.84, "density_g_per_cm3": 2.96, "volume_Å3_per_atom": 27.64, "magnetic_order": "none", "formation_energy_with_spin_orbit_eV_per_atom": -1.323, "band_gap_with_spin_orbit_eV": 3.61, "least_direct_gap_with_spin_orbit_eV": 3.73, "dimensions_of_bonding": 1, "is_polar": false, "nearest_neighbours_Å": {"Ga–Cl": 2.14, "Sn–Cl": 2.82}, "neighbours": {"Ga": "4 Cl (1 at 2.14, 2 at 2.20 and 1 at 2.22 Å) [GaCl₄ tetrahedron, angles 101 to 116°]", "Sn": "6 Cl (2 at 2.82 and 4 at 2.90 Å) [SnCl₆ octahedron, angles 72 to 108°]", "Cl1": "1 Ga at 2.22 Å and 1 Sn at 2.82 Å (Ga–Cl–Sn 139°)", "Cl2": "1 Ga at 2.14 Å", "Cl3": "1 Ga at 2.20 Å and 1 Sn at 2.90 Å (Ga–Cl–Sn 93°)"}, "shortest_distances_of_other_pairs_Å": {"Ga–Sn": 3.73}, "lowest_mixture_of_other_formulas": [{"formula": "GaCl3", "space_group": "P2_1/c", "share_of_atoms": 0.727, "formation_energy_eV_per_atom": -1.366, "structure_is_by_analogy": true}, {"formula": "SnCl2", "space_group": "Pnma", "share_of_atoms": 0.273, "formation_energy_eV_per_atom": -1.218, "structure_is_from": "the Materials Project"}], "energy_above_that_mixture_meV_per_atom": -1}, "structure": {"cell": {"a": 12.596, "b": 7.322, "c": 6.787, "beta": 103.71}, "sites": [["Ga", "4i", 0.2033, 0, 0.6799], ["Sn", "2a", 0, 0, 0], ["Cl", "4i", 0.1761, 0, 0.3453], ["Cl", "4i", 0.3774, 0, 0.7898], ["Cl", "8j", 0.1169, 0.2325, 0.7762]], "relaxed_in": "r²SCAN+rVV10", "before_relaxation": {"source": "a calculated one, made by putting other elements into a structure from the Materials Project or the Crystallography Open Database and relaxing it with the learned potential PET-OMat", "space_group": "C2/m", "cell": {"a": 13.677, "b": 8.961, "c": 6.49, "beta": 97.72}, "sites": [["Ga", "4i", 0.1903, 0, 0.6488], ["Sn", "2a", 0, 0, 0], ["Cl", "4i", 0.1765, 0, 0.3017], ["Cl", "4i", 0.3437, 0, 0.773], ["Cl", "8j", 0.1068, 0.1947, 0.7532]]}}, "notes_on_the_results": {"notes": ["DFT reaches this structure both by itself and after a learned potential has taken the relaxation's first steps. No distortion of lower symmetry was looked for, except any that an order of spins or orbitals brings, so the crystal may be unstable against one.", "The crystal's relaxation moved far from the starting structure.", "Through its 4 Cl, Ga shares an edge with 1 Sn, and a corner with 1 Sn. Through its 6 Cl, Sn shares edges with 2 Ga, and corners with 2 Ga.", "The strongest bonds, judged by their lengths, form chains, and the shortest contact between those is Cl–Cl at 3.51 Å.", "The crystal lies 26 meV per atom above another structure of this formula, one from Alexandria in space group C2/c. That structure has a formation energy of −1.352 eV per atom and 28.3 Å³ per atom, and is listed with 22 atoms in its primitive cell. On its own mesh of k-points, that structure's gap is 4.0 eV in r²SCAN+rVV10.", "The GaCl₃ in the mixture lies 5 meV per atom below a measured form, which is in space group C2/m (COD 8103997).", "No moments survive from a start with parallel spins.", "The band gap is indirect, from the zone-boundary point k = (1, 0, −0.5) to a point near k = (0, 0.13, 0.5). The least direct gap lies at the zone-boundary point k = (0.5, 0.5, −0.5). Here k is in the reciprocal axes of the conventional cell."]}, "run_times": {"relaxation_and_ground_state": ["r²SCAN+rVV10 single point, 3 runs (11 atoms): from 10 s (30 k-points, spin-polarised) to 13 s (24 k-points, spin-polarised) on 4 vCPUs (Intel Xeon), summing to 33 s.", "r²SCAN+rVV10 relaxation, 3 runs (11 atoms): from 10 s (48 k-points, 2 steps) to 13 s (30 k-points, 10 steps) on 16 vCPUs (Intel Xeon), summing to 33 s.", "r²SCAN+rVV10 relaxation, 2 runs (11 atoms): 11 s (24 k-points, 4 steps) and 26 s (18 k-points, 9 steps) on 4 vCPUs (Intel Xeon).", "r²SCAN+rVV10 single point with band energies, 2 runs (11 atoms, 48 k-points): 6 s (bands at 77 k-points) and 10 s (bands at 51 k-points) on 16 vCPUs (Intel Xeon).", "r²SCAN+rVV10 single point with band energies (11 atoms, 48 k-points, bands at 15 k-points): 15 s on 4 vCPUs (Intel Xeon).", "r²SCAN+rVV10+SOC single point with band energies (11 atoms, 24 k-points, bands at 12 k-points): 7 s on 16 vCPUs (AMD EPYC).", "Together these used 21 vCPU-minutes."]}}